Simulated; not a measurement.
{"material": "amorphous Nb₁O₁.₅₂N₀.₆₅ on Ge", "family": "amorphous insulators on silicon, germanium and other cubic channels", "design": {"channel": "Ge", "host": "Nb", "guest": null, "share": 0.1, "nitrogen": 0.3}, "what": "one periodic stack of amorphous Nb₁O₁.₅₂N₀.₆₅ and Ge(001), with two interfaces", "formula": "Nb40Ge88N30O71", "method": "A stack is periodic, with two abrupt interfaces on Ge(001), and has no native oxide, interlayer, hydrogen or fixed charge. The insulator has just enough extra anions to take the electrons of the faces' cut bonds. The insulator was melted and quenched between the faces by the learned potential PET-MAD, with every mass set to 25 u, under restraints that keep the channel whole, its back bonds free of anions, the anions apart and the film unpolarised. Then r²SCAN relaxed it for up to about eight steps at one k-point, with the channel's inner planes held, and lined up the two sides by the potentials at their atoms. The insulator's edges are medians over 6 cells of the glass alone, which PET-MAD quenched and r²SCAN relaxed. They are from PBE0 with 1/ε∞ of exact exchange, in one snapshot of PET-MAD's zero-point and 300 K vibrations. The channel's edges are HSE06's at r²SCAN's lattice, with the valence edge raised as spin–orbit coupling raises r²SCAN's. The code is our DFT code, but for the channel's lattice and spin–orbit shift and the glass's ε∞, which are VASP's.", "check_against_measurements": {"summary": "This method failed its check, against internal photoemission from one group on 12 channels and photoemission from seven groups on silicon. Between channels, a change in the insulator's conduction edge over the channel's valence edge was 0.68 eV off (root mean square), where 0.5 was allowed and predicting no change gives 0.70. A change of insulator was 0.69 eV off for electrons, against 0.64, and 0.87 for holes, against 0.92. Without silica, both were about twice as far off as predicting no change. Against internal photoemission, the conduction edges of insulators other than silica lay 0.5 eV too low on silicon, on average, and 0.5 eV too high on germanium. Barriers for holes were 0.7 eV too high on average, and Al₂O₃'s and HfO₂'s on silicon 0.9 to 2.3 eV too high. Nine of the alloy channels weren't compared, SiGe among them. The channel's gap, which the barrier for electrons subtracts, is unchecked, as are the density, the permittivity and the bonds.", "properties": {}}, "caveats": ["The potential feels no long-range field, and it sets where the ions near the interface end up, and so the interface's dipole. Melting eight pairs again in r²SCAN moved their mean barriers by up to 0.7 eV, and the standard errors leave that out.", "A stack has a gap if r²SCAN gives it over 0.3 eV at its one k-point. The others are averaged in, and the mean is unsound if they are the majority.", "By our own rule, a cell is partly crystallised if its cations' strongest Bragg peak is over half a perfect crystal's. Glassy ones have 0.15 to 0.4 of it, and some lie between.", "The hybrid's gaps of these glasses can miss those of real films by about 2 eV either way. Silica's is 9.9 eV against a measured 8.9 (Afanas'ev and Stesmans, 2000)."], "this_stack": {"electron_barrier_ev": 1.037, "hole_barrier_ev": 1.949, "r2scan_gap_at_one_k_point_ev": 0.161}, "mean_of_all_stacks": {"electron_barrier_ev": 0.713, "hole_barrier_ev": 2.273, "percent_with_a_gap": 90.0}, "partly_crystallised": false, "strongest_bragg_peak_of_the_cations": 0.225, "mean_atom_of_the_channel_faces": {"bonds_to_insulator_anions": 1.938, "bonds_to_insulator_cations": 0.125, "bonds_along_the_face": 0.0, "share_with_under_four_bonds": 0.125}, "largest_force_left_ev_angstrom": 0.073, "quench_ps": 13.8, "structure_from_learned_potential": {"lattice_angstrom": [[11.361, 0.0, 0.0], [0.0, 11.361, 0.0], [0.0, 0.0, 35.959]], "sites_fractional": [["Ge", 0.0399, 0.0103, 0.3992], ["Ge", 0.225, 0.2442, 0.392], ["Ge", 0.9764, 0.4764, 0.3889], ["Ge", 0.2672, 0.7297, 0.3909], ["Ge", 0.455, 0.9606, 0.4149], ["Ge", 0.7512, 0.2598, 0.3866], ["Ge", 0.5141, 0.5064, 0.4055], ["Ge", 0.7247, 0.7342, 0.3978], ["Ge", 0.1196, 0.3733, 0.3494], ["Ge", 0.3786, 0.1154, 0.3605], ["Ge", 0.1328, 0.8684, 0.3558], ["Ge", 0.3944, 0.6078, 0.3529], ["Ge", 0.6073, 0.3802, 0.3534], ["Ge", 0.8804, 0.1075, 0.3576], ["Ge", 0.608, 0.8827, 0.3607], ["Ge", 0.8696, 0.6329, 0.3561], ["Ge", 0.9923, 0.2411, 0.3152], ["Ge", 0.2532, 0.0007, 0.3171], ["Ge", 0.9997, 0.7516, 0.3169], ["Ge", 0.2517, 0.5003, 0.3152], ["Ge", 0.4922, 0.2432, 0.3169], ["Ge", 0.7456, 0.9925, 0.3184], ["Ge", 0.5033, 0.752, 0.3163], ["Ge", 0.7479, 0.5002, 0.3166], ["Ge", 0.125, 0.125, 0.2764], ["Ge", 0.375, 0.375, 0.2764], ["Ge", 0.125, 0.625, 0.2764], ["Ge", 0.375, 0.875, 0.2764], ["Ge", 0.625, 0.125, 0.2764], ["Ge", 0.875, 0.375, 0.2764], ["Ge", 0.625, 0.625, 0.2764], ["Ge", 0.875, 0.875, 0.2764], ["Ge", 0.0, 0.0, 0.237], ["Ge", 0.25, 0.25, 0.237], ["Ge", 0.0, 0.5, 0.237], ["Ge", 0.25, 0.75, 0.237], ["Ge", 0.5, 0.0, 0.237], ["Ge", 0.75, 0.25, 0.237], ["Ge", 0.5, 0.5, 0.237], ["Ge", 0.75, 0.75, 0.237], ["Ge", 0.125, 0.375, 0.1975], ["Ge", 0.375, 0.125, 0.1975], ["Ge", 0.125, 0.875, 0.1975], ["Ge", 0.375, 0.625, 0.1975], ["Ge", 0.625, 0.375, 0.1975], ["Ge", 0.875, 0.125, 0.1975], ["Ge", 0.625, 0.875, 0.1975], ["Ge", 0.875, 0.625, 0.1975], ["Ge", 0.0, 0.25, 0.158], ["Ge", 0.25, 0.0, 0.158], ["Ge", 0.0, 0.75, 0.158], ["Ge", 0.25, 0.5, 0.158], ["Ge", 0.5, 0.25, 0.158], ["Ge", 0.75, 0.0, 0.158], ["Ge", 0.5, 0.75, 0.158], ["Ge", 0.75, 0.5, 0.158], ["Ge", 0.125, 0.125, 0.1185], ["Ge", 0.375, 0.375, 0.1185], ["Ge", 0.125, 0.625, 0.1185], ["Ge", 0.375, 0.875, 0.1185], ["Ge", 0.625, 0.125, 0.1185], ["Ge", 0.875, 0.375, 0.1185], ["Ge", 0.625, 0.625, 0.1185], ["Ge", 0.875, 0.875, 0.1185], ["Ge", 0.9971, 0.003, 0.08], ["Ge", 0.2559, 0.2426, 0.0785], ["Ge", 0.999, 0.5003, 0.0751], ["Ge", 0.2469, 0.7505, 0.0804], ["Ge", 0.5023, 0.9995, 0.0764], ["Ge", 0.7514, 0.2481, 0.0784], ["Ge", 0.5017, 0.5028, 0.0798], ["Ge", 0.751, 0.7413, 0.0751], ["Ge", 0.1284, 0.3627, 0.0396], ["Ge", 0.3805, 0.1258, 0.0343], ["Ge", 0.1121, 0.8697, 0.0426], ["Ge", 0.3911, 0.6473, 0.0431], ["Ge", 0.6275, 0.3751, 0.0409], ["Ge", 0.8785, 0.1252, 0.0385], ["Ge", 0.6105, 0.8584, 0.036], ["Ge", 0.8796, 0.6245, 0.0296], ["Ge", 0.0325, 0.2154, 0.9967], ["Ge", 0.2424, 0.9839, 0.0042], ["Ge", 0.9803, 0.791, 0.9904], ["Ge", 0.2717, 0.4986, 0.0135], ["Ge", 0.4827, 0.2939, 0.9958], ["Ge", 0.7618, 0.9788, 0.005], ["Ge", 0.4579, 0.7883, 0.9835], ["Ge", 0.7521, 0.4761, 0.9947], ["Nb", 0.6055, 0.9692, 0.8018], ["N", 0.0303, 0.9837, 0.7483], ["O", 0.5729, 0.5448, 0.8946], ["O", 0.863, 0.4627, 0.7311], ["O", 0.7795, 0.7895, 0.6354], ["Nb", 0.1136, 0.3267, 0.549], ["O", 0.5621, 0.1196, 0.7789], ["N", 0.4893, 0.9388, 0.8378], ["Nb", 0.0323, 0.6328, 0.5379], ["O", 0.2099, 0.1702, 0.8771], ["Nb", 0.4728, 0.5009, 0.7806], ["O", 0.4617, 0.2495, 0.8567], ["Nb", 0.4994, 0.5154, 0.9397], ["O", 0.8989, 0.475, 0.6461], ["O", 0.3657, 0.3992, 0.7328], ["O", 0.7126, 0.7026, 0.8619], ["O", 0.9751, 0.3493, 0.8712], ["N", 0.3716, 0.4378, 0.9024], ["O", 0.805, 0.4009, 0.4983], ["N", 0.9811, 0.2876, 0.5895], ["Nb", 0.2836, 0.3967, 0.6158], ["O", 0.2671, 0.1116, 0.4817], ["Nb", 0.3772, 0.8033, 0.7498], ["Nb", 0.8602, 0.7473, 0.8378], ["O", 0.5067, 0.1942, 0.7093], ["O", 0.2292, 0.6879, 0.6488], ["O", 0.6337, 0.5451, 0.9702], ["N", 0.9249, 0.8772, 0.8723], ["O", 0.9095, 0.279, 0.6726], ["O", 0.1665, 0.2764, 0.6511], ["O", 0.3879, 0.4251, 0.9874], ["N", 0.9259, 0.7583, 0.7874], ["N", 0.4133, 0.6576, 0.954], ["N", 0.0004, 0.4542, 0.5413], ["O", 0.5395, 0.8643, 0.9453], ["Nb", 0.8983, 0.1003, 0.5052], ["N", 0.5304, 0.3183, 0.946], ["O", 0.7993, 0.4693, 0.8941], ["Nb", 0.8225, 0.0181, 0.8568], ["O", 0.1338, 0.464, 0.612], ["O", 0.9471, 0.7323, 0.5044], ["O", 0.5826, 0.4727, 0.7265], ["N", 0.9962, 0.9123, 0.436], ["N", 0.3106, 0.7923, 0.7949], ["O", 0.0644, 0.03, 0.9059], ["O", 0.005, 0.6923, 0.6587], ["Nb", 0.8745, 0.6479, 0.6339], ["O", 0.5863, 0.5508, 0.812], ["N", 0.2368, 0.3353, 0.4343], ["O", 0.1436, 0.5885, 0.4971], ["O", 0.8163, 0.1902, 0.5411], ["Nb", 0.3112, 0.5461, 0.8677], ["N", 0.8567, 0.3758, 0.3967], ["O", 0.1835, 0.2033, 0.7273], ["N", 0.7719, 0.908, 0.8183], ["O", 0.2943, 0.2239, 0.9413], ["O", 0.8093, 0.1868, 0.8981], ["Nb", 0.9962, 0.4955, 0.8438], ["O", 0.7939, 0.0031, 0.4785], ["O", 0.728, 0.2498, 0.4364], ["O", 0.628, 0.6171, 0.4085], ["N", 0.1481, 0.4743, 0.6941], ["Nb", 0.137, 0.1559, 0.9307], ["O", 0.8146, 0.3751, 0.963], ["N", 0.1375, 0.0881, 0.9809], ["O", 0.7479, 0.4288, 0.5791], ["O", 0.4034, 0.6946, 0.8612], ["O", 0.9145, 0.6437, 0.5852], ["Nb", 0.9224, 0.5831, 0.7677], ["Nb", 0.6408, 0.6323, 0.719], ["Nb", 0.3547, 0.8394, 0.8434], ["O", 0.2981, 0.9514, 0.7344], ["Nb", 0.2331, 0.7081, 0.9519], ["N", 0.307, 0.8579, 0.976], ["N", 0.1511, 0.6998, 0.5644], ["O", 0.3618, 0.5263, 0.597], ["Nb", 0.2808, 0.6837, 0.5986], ["O", 0.5323, 0.8813, 0.7626], ["N", 0.1943, 0.8941, 0.8617], ["Nb", 0.6035, 0.0028, 0.9291], ["O", 0.7817, 0.7767, 0.4412], ["N", 0.8426, 0.565, 0.823], ["O", 0.6435, 0.3654, 0.6653], ["O", 0.6848, 0.1096, 0.836], ["O", 0.2228, 0.6763, 0.901], ["O", 0.7413, 0.2603, 0.7218], ["O", 0.7208, 0.9623, 0.8968], ["O", 0.5206, 0.3413, 0.7838], ["O", 0.4854, 0.0983, 0.9119], ["Nb", 0.885, 0.9031, 0.7599], ["Nb", 0.4185, 0.266, 0.9106], ["O", 0.2673, 0.2985, 0.5748], ["O", 0.2132, 0.6162, 0.4219], ["Nb", 0.1287, 0.0527, 0.8525], ["Nb", 0.1587, 0.2085, 0.4689], ["Nb", 0.061, 0.8009, 0.8904], ["O", 0.6782, 0.0649, 0.9715], ["O", 0.9795, 0.9658, 0.5139], ["Nb", 0.0171, 0.3418, 0.6361], ["N", 0.0173, 0.2636, 0.9457], ["O", 0.9673, 0.0864, 0.8384], ["Nb", 0.1619, 0.4936, 0.4554], ["Nb", 0.7198, 0.8717, 0.6785], ["O", 0.8642, 0.8921, 0.9785], ["N", 0.9599, 0.2076, 0.4655], ["Nb", 0.7997, 0.3966, 0.6883], ["N", 0.6825, 0.0337, 0.6824], ["O", 0.7538, 0.0237, 0.7587], ["N", 0.1313, 0.1315, 0.4145], ["N", 0.8361, 0.8451, 0.7134], ["Nb", 0.582, 0.2455, 0.8228], ["O", 0.3834, 0.7924, 0.5912], ["O", 0.183, 0.5778, 0.9798], ["O", 0.1788, 0.3653, 0.4992], ["N", 0.0041, 0.4706, 0.4404], ["O", 0.5903, 0.7744, 0.6943], ["Nb", 0.2418, 0.3436, 0.7019], ["Nb", 0.8478, 0.3598, 0.5508], ["N", 0.0346, 0.4892, 0.7932], ["Nb", 0.1763, 0.0523, 0.7517], ["O", 0.3577, 0.8353, 0.4143], ["Nb", 0.701, 0.5361, 0.8568], ["Nb", 0.5077, 0.3486, 0.6951], ["O", 0.198, 0.0761, 0.8035], ["Nb", 0.8644, 0.3382, 0.4537], ["O", 0.6814, 0.3593, 0.8392], ["N", 0.0054, 0.6666, 0.8648], ["O", 0.163, 0.4923, 0.8608], ["O", 0.0721, 0.1888, 0.5249], ["Nb", 0.661, 0.1218, 0.7258], ["O", 0.4766, 0.6488, 0.7489], ["Nb", 0.1416, 0.6415, 0.6931], ["O", 0.2639, 0.7109, 0.7213], ["O", 0.7393, 0.5807, 0.6785], ["O", 0.3519, 0.5059, 0.8158], ["N", 0.3745, 0.3584, 0.662], ["O", 0.7414, 0.649, 0.7561], ["N", 0.069, 0.7799, 0.9472], ["Nb", 0.873, 0.3219, 0.9137], ["O", 0.0227, 0.6513, 0.7304], ["Nb", 0.8964, 0.8613, 0.4719]]}, "structure_after_r2scan": {"lattice_angstrom": [[11.361, 0.0, 0.0], [0.0, 11.361, 0.0], [0.0, 0.0, 35.959]], "sites_fractional": [["Ge", 0.0421, 0.0171, 0.4041], ["Ge", 0.2259, 0.2477, 0.3975], ["Ge", 0.9765, 0.4774, 0.3919], ["Ge", 0.2696, 0.7318, 0.3943], ["Ge", 0.4553, 0.959, 0.42], ["Ge", 0.7486, 0.2679, 0.3897], ["Ge", 0.5181, 0.5149, 0.4124], ["Ge", 0.7238, 0.7431, 0.3999], ["Ge", 0.1226, 0.3758, 0.351], ["Ge", 0.3815, 0.1185, 0.3601], ["Ge", 0.133, 0.8723, 0.3574], ["Ge", 0.3982, 0.6052, 0.3544], ["Ge", 0.6003, 0.3919, 0.354], ["Ge", 0.8787, 0.1113, 0.3588], ["Ge", 0.6037, 0.8895, 0.3599], ["Ge", 0.8713, 0.6368, 0.3572], ["Ge", 0.9938, 0.2429, 0.3164], ["Ge", 0.2541, 0.0018, 0.3176], ["Ge", 0.0015, 0.7541, 0.3174], ["Ge", 0.2544, 0.5017, 0.3158], ["Ge", 0.4952, 0.2466, 0.3169], ["Ge", 0.7465, 0.995, 0.3185], ["Ge", 0.5024, 0.7519, 0.3169], ["Ge", 0.7488, 0.5025, 0.3175], ["Ge", 0.125, 0.125, 0.2764], ["Ge", 0.375, 0.375, 0.2764], ["Ge", 0.125, 0.625, 0.2764], ["Ge", 0.375, 0.875, 0.2764], ["Ge", 0.625, 0.125, 0.2764], ["Ge", 0.875, 0.375, 0.2764], ["Ge", 0.625, 0.625, 0.2764], ["Ge", 0.875, 0.875, 0.2764], ["Ge", 0.0, 0.0, 0.237], ["Ge", 0.25, 0.25, 0.237], ["Ge", 0.0, 0.5, 0.237], ["Ge", 0.25, 0.75, 0.237], ["Ge", 0.5, 0.0, 0.237], ["Ge", 0.75, 0.25, 0.237], ["Ge", 0.5, 0.5, 0.237], ["Ge", 0.75, 0.75, 0.237], ["Ge", 0.125, 0.375, 0.1975], ["Ge", 0.375, 0.125, 0.1975], ["Ge", 0.125, 0.875, 0.1975], ["Ge", 0.375, 0.625, 0.1975], ["Ge", 0.625, 0.375, 0.1975], ["Ge", 0.875, 0.125, 0.1975], ["Ge", 0.625, 0.875, 0.1975], ["Ge", 0.875, 0.625, 0.1975], ["Ge", 0.0, 0.25, 0.158], ["Ge", 0.25, 0.0, 0.158], ["Ge", 0.0, 0.75, 0.158], ["Ge", 0.25, 0.5, 0.158], ["Ge", 0.5, 0.25, 0.158], ["Ge", 0.75, 0.0, 0.158], ["Ge", 0.5, 0.75, 0.158], ["Ge", 0.75, 0.5, 0.158], ["Ge", 0.125, 0.125, 0.1185], ["Ge", 0.375, 0.375, 0.1185], ["Ge", 0.125, 0.625, 0.1185], ["Ge", 0.375, 0.875, 0.1185], ["Ge", 0.625, 0.125, 0.1185], ["Ge", 0.875, 0.375, 0.1185], ["Ge", 0.625, 0.625, 0.1185], ["Ge", 0.875, 0.875, 0.1185], ["Ge", 0.9961, 0.004, 0.0808], ["Ge", 0.2552, 0.2446, 0.0787], ["Ge", 0.9986, 0.5017, 0.076], ["Ge", 0.2471, 0.7513, 0.0808], ["Ge", 0.5023, 0.0017, 0.077], ["Ge", 0.751, 0.2495, 0.0791], ["Ge", 0.5025, 0.5034, 0.0794], ["Ge", 0.7499, 0.7428, 0.0754], ["Ge", 0.1285, 0.367, 0.0402], ["Ge", 0.3828, 0.1299, 0.0346], ["Ge", 0.1161, 0.8759, 0.0436], ["Ge", 0.3899, 0.6486, 0.0428], ["Ge", 0.6318, 0.3776, 0.0404], ["Ge", 0.8784, 0.1274, 0.0394], ["Ge", 0.611, 0.8623, 0.0368], ["Ge", 0.8826, 0.6294, 0.0302], ["Ge", 0.0343, 0.2173, 0.9992], ["Ge", 0.2454, 0.9892, 0.0054], ["Ge", 0.9833, 0.8, 0.993], ["Ge", 0.2693, 0.5028, 0.0138], ["Ge", 0.4841, 0.3011, 0.9965], ["Ge", 0.7609, 0.9833, 0.007], ["Ge", 0.4577, 0.79, 0.9856], ["Ge", 0.7542, 0.4852, 0.9956], ["Nb", 0.6077, 0.9859, 0.8053], ["N", 0.0385, 0.0106, 0.7522], ["O", 0.5961, 0.5495, 0.8987], ["O", 0.8739, 0.4893, 0.7332], ["O", 0.7842, 0.8143, 0.6386], ["Nb", 0.1107, 0.3509, 0.5542], ["O", 0.5631, 0.1379, 0.7816], ["N", 0.492, 0.9539, 0.8417], ["Nb", 0.019, 0.6497, 0.5415], ["O", 0.2215, 0.1816, 0.8811], ["Nb", 0.4723, 0.5185, 0.7808], ["O", 0.4629, 0.2575, 0.8588], ["Nb", 0.5043, 0.5229, 0.941], ["O", 0.9008, 0.4909, 0.6482], ["O", 0.3745, 0.4267, 0.7339], ["O", 0.7118, 0.7215, 0.8634], ["O", 0.0017, 0.361, 0.8761], ["N", 0.3777, 0.4521, 0.9016], ["O", 0.8031, 0.404, 0.5009], ["N", 0.9767, 0.2981, 0.594], ["Nb", 0.2861, 0.4161, 0.6177], ["O", 0.2517, 0.1178, 0.4889], ["Nb", 0.3847, 0.8268, 0.7517], ["Nb", 0.8583, 0.7706, 0.8404], ["O", 0.5125, 0.2189, 0.7131], ["O", 0.2184, 0.7348, 0.6499], ["O", 0.6293, 0.555, 0.9749], ["N", 0.9218, 0.8986, 0.8774], ["O", 0.9174, 0.2992, 0.6782], ["O", 0.1743, 0.3039, 0.6535], ["O", 0.3908, 0.4324, 0.9898], ["N", 0.9301, 0.7852, 0.7909], ["N", 0.4136, 0.6618, 0.9551], ["N", 0.9945, 0.4675, 0.5443], ["O", 0.5448, 0.8671, 0.9492], ["Nb", 0.8991, 0.1114, 0.5104], ["N", 0.5288, 0.3289, 0.9469], ["O", 0.8314, 0.488, 0.8875], ["Nb", 0.8265, 0.0417, 0.8601], ["O", 0.1285, 0.4705, 0.6084], ["O", 0.9322, 0.7467, 0.5079], ["O", 0.5928, 0.4939, 0.7283], ["N", 0.9974, 0.9191, 0.4402], ["N", 0.3159, 0.805, 0.7962], ["O", 0.072, 0.0409, 0.9072], ["O", 0.999, 0.7051, 0.6624], ["Nb", 0.8689, 0.6669, 0.6371], ["O", 0.5871, 0.5678, 0.8138], ["N", 0.2335, 0.3413, 0.4384], ["O", 0.1269, 0.5981, 0.4994], ["O", 0.8135, 0.1961, 0.5467], ["Nb", 0.3113, 0.5622, 0.8679], ["N", 0.8535, 0.3818, 0.3992], ["O", 0.1916, 0.2316, 0.7298], ["N", 0.7735, 0.9282, 0.8218], ["O", 0.2906, 0.2483, 0.945], ["O", 0.8226, 0.2019, 0.896], ["Nb", 0.9883, 0.5167, 0.8493], ["O", 0.7931, 0.0168, 0.4822], ["O", 0.726, 0.2568, 0.4391], ["O", 0.6282, 0.627, 0.4129], ["N", 0.1619, 0.5054, 0.6934], ["Nb", 0.14, 0.1686, 0.9331], ["O", 0.8128, 0.3987, 0.9591], ["N", 0.1421, 0.0957, 0.9821], ["O", 0.7441, 0.4358, 0.5817], ["O", 0.4093, 0.7072, 0.8623], ["O", 0.9068, 0.6573, 0.5878], ["Nb", 0.9307, 0.608, 0.7709], ["Nb", 0.6462, 0.656, 0.7213], ["Nb", 0.3581, 0.852, 0.8448], ["O", 0.3039, 0.9767, 0.7383], ["Nb", 0.2339, 0.7143, 0.9527], ["N", 0.3085, 0.8617, 0.9781], ["N", 0.1419, 0.717, 0.5655], ["O", 0.3515, 0.5584, 0.6033], ["Nb", 0.2718, 0.7146, 0.6005], ["O", 0.5431, 0.9035, 0.7642], ["N", 0.1976, 0.909, 0.8621], ["Nb", 0.5976, 0.0093, 0.9316], ["O", 0.7761, 0.7938, 0.4428], ["N", 0.8419, 0.5915, 0.8231], ["O", 0.6536, 0.3849, 0.6671], ["O", 0.6851, 0.1283, 0.8387], ["O", 0.2284, 0.6986, 0.9016], ["O", 0.7445, 0.2865, 0.7264], ["O", 0.7178, 0.9847, 0.8988], ["O", 0.5237, 0.3618, 0.7861], ["O", 0.4758, 0.1071, 0.9183], ["Nb", 0.8921, 0.9311, 0.7631], ["Nb", 0.4136, 0.2776, 0.912], ["O", 0.2774, 0.3257, 0.5756], ["O", 0.2143, 0.6221, 0.4255], ["Nb", 0.1368, 0.0689, 0.8542], ["Nb", 0.1504, 0.2196, 0.4752], ["Nb", 0.0606, 0.8217, 0.8929], ["O", 0.6754, 0.0691, 0.9737], ["O", 0.9785, 0.9767, 0.5185], ["Nb", 0.0173, 0.3606, 0.6387], ["N", 0.016, 0.271, 0.9494], ["O", 0.9749, 0.0993, 0.8401], ["Nb", 0.1607, 0.5018, 0.4598], ["Nb", 0.7291, 0.8977, 0.6818], ["O", 0.8644, 0.8966, 0.9812], ["N", 0.9582, 0.2117, 0.4685], ["Nb", 0.8073, 0.4173, 0.6919], ["N", 0.6872, 0.059, 0.6866], ["O", 0.7629, 0.0523, 0.7635], ["N", 0.1344, 0.136, 0.4195], ["N", 0.8451, 0.869, 0.7169], ["Nb", 0.5825, 0.2613, 0.8248], ["O", 0.3722, 0.8216, 0.5897], ["O", 0.1855, 0.5773, 0.978], ["O", 0.1806, 0.3791, 0.5035], ["N", 0.0042, 0.4707, 0.443], ["O", 0.5998, 0.8009, 0.6971], ["Nb", 0.2495, 0.3698, 0.703], ["Nb", 0.8448, 0.3658, 0.5542], ["N", 0.0351, 0.5132, 0.7985], ["Nb", 0.1847, 0.0808, 0.7541], ["O", 0.362, 0.833, 0.4186], ["Nb", 0.7027, 0.5542, 0.8556], ["Nb", 0.5174, 0.3701, 0.6962], ["O", 0.2069, 0.1004, 0.8059], ["Nb", 0.8642, 0.3435, 0.4566], ["O", 0.681, 0.3768, 0.8413], ["N", 0.0053, 0.6878, 0.8674], ["O", 0.1609, 0.5153, 0.8635], ["O", 0.0629, 0.2107, 0.5301], ["Nb", 0.6663, 0.1457, 0.73], ["O", 0.4852, 0.6699, 0.751], ["Nb", 0.1463, 0.6721, 0.6951], ["O", 0.2779, 0.7364, 0.7213], ["O", 0.7441, 0.6037, 0.68], ["O", 0.3514, 0.5238, 0.8158], ["N", 0.3831, 0.3779, 0.6636], ["O", 0.7482, 0.6722, 0.7577], ["N", 0.071, 0.7895, 0.9496], ["Nb", 0.8867, 0.3365, 0.9134], ["O", 0.0381, 0.6789, 0.7348], ["Nb", 0.8901, 0.8759, 0.4749]]}, "definitions": "The barrier for holes is the channel's valence edge less the insulator's, and that for electrons is the insulator's conduction edge less the channel's. By our own rule, the glass's valence edge passes over one filled level for every 20 anions, which in oxides usually puts it 0.2 to 0.7 eV under the highest, and with nitrogen can put it further. Its conduction edge passes over up to as many empty levels that are spread over fewer than ten atoms.", "run_times": ["r²SCAN and HSE06 on the channel's crystal in our DFT code (8 atoms): 44 s on 16 vCPUs (Intel Xeon).", "melt, quench and vibrations of the glass with PET-MAD, 6 runs (102 atoms): 967 to 1,585 s each on 4 vCPUs (AMD EPYC, Intel Xeon).", "r²SCAN relaxation of the glass in our DFT code, 6 runs (102 atoms): 136 to 446 s each on 16 vCPUs (AMD EPYC).", "levels of the glass in our DFT code, once with HSE06 and twice with dielectric-dependent PBE0, 6 runs (102 atoms): 248 to 392 s each on 16 vCPUs (AMD EPYC).", "melt and quench of the insulator on the channel with PET-MAD, 10 runs (229 atoms): 573 to 1,327 s each on 16 vCPUs (AMD EPYC, Intel Xeon).", "r²SCAN relaxation of the stack in our DFT code, 10 runs (229 atoms): 248 to 500 s each on 16 vCPUs (AMD EPYC)."]}